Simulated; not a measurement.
{"formula": "Sr6Ag3Fe5O10Se4", "space_group": "C222", "property": "Bader charges", "method": {"name": "r²SCAN, with Bader's analysis of the density", "program": "our DFT code", "known_error": "In our tests on over 100 crystals, our DFT code's and VASP's mean charges of an element differed by 0.01 e in the median, and by about 0.3 e at most, in perchlorates, where our DFT code's match a calculation with all the electrons."}, "notes": ["Sites are numbered by element in the order of the structure's list, and are given only where an element's atoms differ by 0.05 e or more.", "A Bader charge is not an oxidation state: in a salt it's usually smaller, and in an alloy it also counts how the atoms share the space.", "Our own script averages the atoms' charges, and gives any maximum of the density on a bond between two like atoms of a non-metal or metalloid to those atoms.", "Electrons between the atoms, as in an electride, count as an atom's unless the density has a maximum there.", "The remaining notes are on the crystal's structure and ground state.", "Without a U, r²SCAN can turn an insulating oxide or halide with moments into a metal.", "r²SCAN can give a metal moments that are too large, or that the real one lacks, and can choose the wrong order."], "caution": "The crystal's structure or ground state is in some doubt; see the notes after the results.", "values": {"mean_charges_e": {"Ag": 0.21, "Sr": 1.58, "Fe": 1.51, "O": -1.34, "Se": -1.05}, "charges_of_unlike_sites_e": {"Ag1": 0.18, "Ag2": 0.26, "Ag3": 0.18, "Sr1": 1.64, "Sr2": 1.54, "Fe1": 0.67, "Fe2": 1.71, "O1": -1.36, "O2": -1.36, "O3": -1.35, "O4": -1.36, "O5": -1.29}, "mean_basin_volumes_Å3": {"Ag": 18.6, "Sr": 16.7, "Fe": 9.5, "O": 13.3, "Se": 27.9}}, "structure": {"cell": {"a": 5.621, "b": 28.379, "c": 5.621}, "sites": [["Ag", "2a", 0, 0, 0], ["Ag", "2b", 0, 0.5, 0], ["Ag", "2c", 0.5, 0, 0.5], ["Sr", "4k", 0.25, 0.25, 0.7505], ["Sr", "8l", 0.2477, 0.3797, 0.7522], ["Fe", "2d", 0, 0, 0.5], ["Fe", "8l", 0.2492, 0.1843, 0.2507], ["O", "4g", 0, 0.1754, 0], ["O", "4g", 0, 0.3249, 0], ["O", "4h", 0, 0.1756, 0.5], ["O", "4h", 0, 0.3244, 0.5], ["O", "4k", 0.25, 0.25, 0.2484], ["Se", "8l", 0.2391, 0.0657, 0.261]], "relaxed_in": "r²SCAN", "starting_structure": "a calculated one from the Materials Project"}, "ground_state": {"method": "r²SCAN", "program": "our DFT code", "energy_above_hull_meV_per_atom": 72, "magnetic_order": "ferrimagnetic", "kind_of_order_is_decided_in_this_method": false}, "notes_on_the_results": {"notes": ["The remaining notes are on the crystal's structure and ground state.", "The magnetic order is undecided, since most of the net moment is that of Fe spins, alone or in chains or layers, on which the other spins' couplings largely cancel, and no order was obtained that differs only in that these alternate."]}, "run_times": {"this_property": ["Our DFT code, r²SCAN single point with Bader charges (28 atoms, 196 k-points, spin-polarised): 5.5 min on 16 vCPUs (AMD EPYC)."]}}